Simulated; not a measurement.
{"step": "N2H4* → NH2NH* + H*", "covered_by": "Br*, 7 in the cell, or 6.2 a nm²", "face": "Mo(110)", "about": "Part of a network of reactions for the thermal atomic layer deposition of Mo on itself. The slab was cut from the crystal at rev-vdW-DF2's lattice (a = 3.149 Å), and is 6.7 Å thick, with its lowest 50% of atoms held. In rev-vdW-DF2's tests of this slab with Cl, CO and an adatom, a finer k-mesh than the energies' moved an energy of adsorption by up to 0.03 eV (1.5%), a wider cell (where the site was the same) by 0.02 eV (0.8%), and more held layers by 0.02 eV (0.9%), where the percentages are of those energies' mean size. ", "method": "Plane-wave PAW DFT in our DFT code. rev-vdW-DF2 made the structures and vibrations, from starts that learned potentials proposed, and r²SCAN+rVV10, optB88-vdW and RPBE are single points on those structures. optB88-vdW is close kin to rev-vdW-DF2, so their agreement shows little. RPBE has no dispersion, so it binds large fragments too weakly, to the slab and to each other. A star marks what is adsorbed. Energies are electronic, with no zero-point energy unless they say so. PET-MAD ran with D3 dispersion. The slab is Mo64, with its lowest 32 atoms held, in a cell of 1.12 nm² by 22.5 Å, with a dipole correction. Its k-mesh is 2×2 shifted for structures and 3×3 for energies, which are extrapolated from a Gaussian smearing of 0.2 eV. Each energy had a search for lower electronic states. rev-vdW-DF2's also tested for a magnet, and the other methods have spin only where it found one. In a bond or a structure the slab's atoms are marked (s) and the layer's (l), and z is from the slab's highest atom under the layer alone. Atoms count as bonded within 1.22 times the sum of their covalent radii plus 0.1 Å, and hollows of different stacking aren't told apart. Wavenumbers are with the slab held still, so by the reduced mass the stretch of a bond to one of its atoms is too low, by up to about half where that atom is much the lighter. The layer is held still too, so the stretch of a heavy atom's bond to one of its light atoms can be several times too low. The layer's copies are spectators, and whatever the equation names is added to them. Every structure has that same count, which stay whole on the slab but are arranged anew, and its energy is taken against the layer alone, as its own search arranged it, which needn't be the lowest way. What is added can squeeze the spectators into the rest of a small cell, which can cost more than on a wide face at this coverage. Only a metal atom that is added, bare or in a complex, may bond to spectators, and not if one of its ligands is their like. Any other bond to one counts as another species, and so as another step. Whether such a layer would form, or last at a process's temperature, isn't tested here. Each reactant and product is at its lowest found, in a cell of its own with the whole layer.", "the_layer_alone_in_rev-vdW-DF2": {"copies_by_their_bonds": {"Br to 3 Mo": 6, "Br to 4 Mo": 1}}, "search": "The learned potential PET-MAD began 18 scans and 40 guesses with the bonds half made, tried tops in 112 further arrangements of the spectators, and refined the lowest. DFT tried 3 of its lowest paths, and a lower one may exist. Moves between sites, of the spectators too, are taken to be faster than the step.", "known_errors": ["Against 15 barriers of small molecules on Ru, Rh, Ir and NiAl, derived from measurements (three are those of functionals that match molecular beams, one of them RPBE), the mean absolute error was 0.41 eV (46% of the mean size) in rev-vdW-DF2, 0.50 (55%) in r²SCAN+rVV10, 0.35 (39%) in optB88-vdW and 0.16 (18%) in RPBE. On average rev-vdW-DF2 put the 7 from the gas 0.56 eV (77%) too low, the 5 splittings on the surface 0.29 eV (31%) too low and the 3 recombinations 0.28 eV (22%) too high. In rev-vdW-DF2, 29 differences between them of over 0.2 eV (0.87 on average) were 58% off, and 86% had the right sign. So rev-vdW-DF2 missed our pass mark (0.2 eV and 25%, with differences under 50% off and 85% right in sign). RPBE met it. Trends between faces are barely tested. No measured case had a halogen, a precursor or a large ligand, or was on Mo or a silicide.", "That check is of clean faces. Among spectators only two values were checked, water's binding among O on Ru and CO's barrier to burning among O on Rh (with 0.44 of a layer, against the measured 0.5), and the mean absolute error was 0.18 eV (20% of the mean size) in rev-vdW-DF2, 0.33 (37%) in r²SCAN+rVV10, 0.18 (21%) in optB88-vdW and 0.27 (30%) in RPBE. These are too few for a pass.", "A lower arrangement may exist. A fragment that is no step's reactant has seldom had such a start.", "Of 161 random states and tops on covered faces, a search twice as long from another seed found one lower by over 0.1 eV for 29 (18%), by 1.12 eV at most, and only a higher one for 25. It found one for 1 of the 2 that had none.", "In 14 random cases with no spin in the narrower cells, VASP's r²SCAN+rVV10 gave the saddles' heights over their two ends within 0.008 eV of this program's on average (1.0% of their mean size), and 0.04 eV at worst."], "outcome": "The top is a saddle that was converged on DFT's forces, with a negative curvature along its mode. DFT relaxations from its two sides gave the structures before and after it. Those could stop at 0.05 eV/Å, so either may be a shelf and no true minimum.", "top_above_the_reactants_eV": {"covered": {"rev-vdW-DF2": 0.74, "r²SCAN+rVV10": 0.79, "optB88-vdW": 0.81, "RPBE": 0.82, "range": "0.08 eV, 10% of their mean size (0.07 eV without RPBE)"}, "clean": {"rev-vdW-DF2": 0.58, "r²SCAN+rVV10": 0.59, "optB88-vdW": 0.63, "RPBE": 0.69}}, "top_above_the_free_molecule_eV": {"covered": {"rev-vdW-DF2": -0.77, "r²SCAN+rVV10": -0.84, "optB88-vdW": -0.74, "RPBE": 0.31, "range": "1.15 eV, 173% of their mean size (0.10 eV without RPBE)", "signs": "differ, but only by RPBE's"}, "clean": {"rev-vdW-DF2": -1.15, "r²SCAN+rVV10": -1.29, "optB88-vdW": -1.09, "RPBE": -0.22}}, "top_above_the_products_eV": {"covered": {"rev-vdW-DF2": 1.76, "r²SCAN+rVV10": 1.88, "optB88-vdW": 1.79, "RPBE": 1.7, "range": "0.18 eV, 10% of their mean size (0.12 eV without RPBE)"}, "clean": {"rev-vdW-DF2": 1.83, "r²SCAN+rVV10": 1.93, "optB88-vdW": 1.87, "RPBE": 1.81}}, "reaction_energy_eV": {"covered": {"rev-vdW-DF2": -1.02, "r²SCAN+rVV10": -1.09, "optB88-vdW": -0.98, "RPBE": -0.89, "range": "0.20 eV, 20% of their mean size (0.11 eV without RPBE)", "signs": "agree"}, "clean": {"rev-vdW-DF2": -1.25, "r²SCAN+rVV10": -1.34, "optB88-vdW": -1.24, "RPBE": -1.12}}, "rise_of_the_top_from_the_clean_face_eV": {"rev-vdW-DF2": 0.39, "r²SCAN+rVV10": 0.44, "optB88-vdW": 0.34, "RPBE": 0.53, "range": "0.19 eV, 45% of their mean size (0.10 eV without RPBE)", "signs": "agree"}, "rates": {"about": "By transition-state theory, at kT/h over the highest in free energy of the top and the two sides, with no tunnelling, diffusion or count of equivalent paths. Where two fragments meet, a constant is per site, and is to be multiplied by both coverages. The adsorbate's atoms vibrate harmonically on a rigid slab, with imaginary modes and those under 50 cm⁻¹ raised to that, which understates the entropy of what is loosely bound. They leave out the layer's own vibrations and the entropy of its arrangements.", "°C": [200, 300, 400], "forward": {"rev-vdW-DF2_zero_point_change_to_the_top_eV": -0.22, "rev-vdW-DF2_prefactor_over_the_top_at_300_°C_per_s": "4.6e+12", "log10_rate_constant_per_s": {"rev-vdW-DF2": [7.1, 8.1, 8.9], "r²SCAN+rVV10": [6.6, 7.7, 8.5], "optB88-vdW": [6.4, 7.5, 8.4], "RPBE": [6.2, 7.4, 8.3], "range": [0.9, 0.7, 0.6], "range_without_RPBE": [0.7, 0.6, 0.5]}}, "backward": {"rev-vdW-DF2_zero_point_change_to_the_top_eV": -0.09, "rev-vdW-DF2_prefactor_over_the_top_at_300_°C_per_s": "2.4e+13", "log10_rate_constant_per_s": {"rev-vdW-DF2": [-4.5, -1.3, 1.0], "r²SCAN+rVV10": [-5.8, -2.4, 0.0], "optB88-vdW": [-4.8, -1.5, 0.8], "RPBE": [-3.9, -0.8, 1.4], "range": [1.9, 1.6, 1.4], "range_without_RPBE": [1.3, 1.1, 1.0]}}, "from_the_gas": {"about": "Of an ideal gas that is trapped at every collision, and then either leaves or takes this step, on 15 sites a nm². It assumes a free way to where the path begins, which may be a ready hole in the layer, so the real chance may be orders of magnitude lower.", "collisions_per_site_and_s_at_10_Pa": [14000.0, 13000.0, 12000.0], "log10_chance_per_collision_if_the_way_in_is_free": {"rev-vdW-DF2": [0.0, 0.0, 0.0], "r²SCAN+rVV10": [0.0, 0.0, 0.0], "optB88-vdW": [0.0, 0.0, 0.0], "RPBE": [-6.4, -6.0, -5.7], "range": [6.4, 6.0, 5.7], "range_without_RPBE": [0.0, 0.0, 0.0]}}}, "in_rev-vdW-DF2": {"apart": {"N2H4*": "N to 1 Mo (×2)", "H*": "H to 3 Mo", "NH2NH*": "N to 2 Mo; N to 1 Mo"}, "along_the_path": {"before": {"eV_against_the_top_on_the_structures_mesh": -0.72, "parting_N4–H6_Å": 1.03, "bonded": "N to 1 Mo (×2)"}, "top": {"eV_against_the_top_on_the_structures_mesh": 0.0, "parting_N4–H6_Å": 1.43, "bonded": "N to 1 Mo (×2); H to 1 Mo"}, "after": {"eV_against_the_top_on_the_structures_mesh": -1.39, "parting_N4–H6_Å": 2.68, "bonded": "N to 1 Mo; N to 2 Mo; H to 3 Mo"}}, "at_the_top": {"bonds_to_the_slab_Å": {"N1–Mo(s)": [2.27], "N4–Mo(s)": [2.17], "H6–Mo(s)": [2.01]}, "own_bonds_Å": {"N1–H2": 1.03, "N1–H3": 1.03, "N1–N4": 1.42, "N4–H5": 1.03}, "bader_charge_e": -0.35, "bader_charges_e": {"N1": -0.73, "H2": 0.39, "H3": 0.37, "N4": -0.73, "H5": 0.37, "H6": -0.01}, "work_function_eV": {"the_layer_alone": 4.38, "with_it": 4.07}, "wavenumbers_cm-1": "1338i 163 206 230 360 432 444 569 827 961 1073 1178 1198 1304 1548 3239 3311 3315", "to_the_nearest_spectators_Å": ["H2–Br(l) 2.68", "H2–Br(l) 3.00", "H3–Br(l) 3.13"], "structure_Å": "N1 0.00 0.00 2.03; H2 0.94 0.01 2.46; H3 -0.61 -0.63 2.57; N4 -0.52 1.32 1.95; H5 -0.49 1.85 2.83; H6 -1.77 1.19 1.27; Mo(s) 0.30 -0.46 -0.17; Mo(s) -0.61 2.13 -0.07; Br(l) 3.15 1.47 2.06; Br(l) 2.93 -2.18 2.02; Br(l) -0.44 -3.71 2.06"}}, "doubts": ["The barrier to getting through the layer from the gas has no estimate here, and may be what limits this step."], "run_times": ["a search for a fragment's layers with the learned potential PET-MAD (78 atoms): 1,186 s on 16 vCPUs (AMD EPYC).", "anneals by molecular dynamics, and relaxations with a learned potential, and not DFT (71 atoms): 87 s on one shared H100.", "relaxations with a learned potential, and not DFT (71 atoms): 1 s on one shared H100.", "rev-vdW-DF2 relaxation of a slab in our DFT code, 5 runs (71 atoms): 37 to 65 s each on 16 vCPUs (AMD EPYC).", "rev-vdW-DF2 single point on a slab in our DFT code, with a search for lower electronic states, 3 runs (71 to 77 atoms): 21 to 224 s each on 16 vCPUs (AMD EPYC).", "a search for a fragment's poses with the learned potential PET-MAD (70 atoms): 176 s on 16 vCPUs (AMD EPYC).", "a search for a step's saddles with the learned potential PET-MAD, 2 runs (70 to 77 atoms): 1,039 to 1,137 s each on 16 vCPUs (AMD EPYC, Intel Xeon).", "a search for a fragment's poses among spectators with the learned potential PET-MAD (77 atoms): 189 s on 16 vCPUs (Intel Xeon).", "rev-vdW-DF2 search for a saddle and its ends in our DFT code, with the learned potential PET-MAD choosing the steps (77 atoms): 987 s on 16 vCPUs (AMD EPYC).", "r²SCAN+rVV10 single point on a slab in our DFT code, with a search for lower electronic states, 2 runs (71 to 77 atoms): 138 to 604 s each on 16 vCPUs (AMD EPYC, Intel Xeon).", "optB88-vdW single point on a slab in our DFT code, with a search for lower electronic states, 2 runs (71 to 77 atoms): 43 to 55 s each on 16 vCPUs (AMD EPYC).", "RPBE single point on a slab in our DFT code, with a search for lower electronic states, 2 runs (71 to 77 atoms): 32 to 51 s each on 16 vCPUs (AMD EPYC).", "rev-vdW-DF2 force constants of an adsorbate by finite differences in our DFT code (77 atoms): 588 s on 16 vCPUs (AMD EPYC)."]}